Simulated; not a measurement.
{"formula": "Mn2TeSe3", "space_group": "P-3m1", "property": "one free layer's structure and bands, and the energy to peel it off the crystal", "method": {"name": "r²SCAN+rVV10", "program": "dft", "known_error": "Layers with moments or a Hubbard U are all but untested against measurement, and in our tests of r²SCAN+rVV10 on others its exfoliation energies lay within the wide scatter of measurements for three crystals and 35% under the one measurement for a fourth, and of gapless layers only graphene has been compared, whose work function it put 0.3 eV too low."}, "notes": ["Energies are for each Å² that the layer has in the crystal.", "The layer's values leave out spin–orbit coupling.", "The free layer keeps the order of spins that it has within the crystal, and no other was tried.", "r²SCAN can give a metal moments that the real one lacks, so the layer's may be false, and so may the bands that it has with them.", "The shortest contact between the crystal's layers is Te–Se.", "The layer was relaxed with about 14 Å of vacuum between its images, keeping its symmetry, and wasn't tested for distortions or unstable vibrations. Its cell is converged to about 0.3% by its stress, with any steps made between relaxations in fixed cells.", "The space group and the ground state are the bulk crystal's, as are the sizes of the errors in the later notes, though their warnings about the method hold for the layer too.", "The remaining notes are on the crystal's structure and ground state.", "Without a U, r²SCAN+rVV10 can turn an insulating sulfide or selenide with moments into a metal, as r²SCAN did GaV₄S₈ in our tests, though most such metals had no gap in HSE06 either.", "r²SCAN+rVV10 can give a metal moments that are too large, or that the real one lacks, and can choose the wrong order.", "r²SCAN's large moments on Mn made several metals' volumes over 5% too large in our tests."], "caution": "The crystal's structure or ground state is in some doubt; see the notes after the results.", "structure": {"free_layer": {"layer_group_in_its_standard_setting": "p-3m1", "cell": {"a": 7.146, "b": 7.146, "gamma": 120.0}, "columns": ["element", "x", "y", "height_Å", "moment_within_its_sphere_μB"], "atoms": [["Mn", 0.0, 0.0, 0.0, 3.25], ["Mn", 0.0, 0.5, 0.0, 3.33], ["Mn", 0.5, 0.0, 0.0, 3.33], ["Mn", 0.5, 0.5, 0.0, 3.33], ["Te", 0.6667, 0.3333, -1.712, -0.19], ["Te", 0.3333, 0.6667, 1.712, -0.19], ["Se", 0.1666, 0.3333, -1.383, -0.16], ["Se", 0.1666, 0.8334, -1.383, -0.16], ["Se", 0.6667, 0.8334, -1.383, -0.16], ["Se", 0.3333, 0.1666, 1.383, -0.16], ["Se", 0.8334, 0.1666, 1.383, -0.16], ["Se", 0.8334, 0.6667, 1.383, -0.16]], "relaxed_in": "r²SCAN+rVV10"}, "bulk_crystal": {"cell": {"a": 7.3, "c": 5.769}, "sites": [["Mn", "1a", 0, 0, 0], ["Mn", "3e", 0.5, 0, 0], ["Te", "2d", "1/3", "2/3", 0.2927], ["Se", "6i", 0.1688, 0.8312, 0.7673]], "relaxed_in": "r²SCAN+rVV10", "starting_structure": "a calculated one from the Alexandria database"}}, "values": {"exfoliation_energy_meV_per_Å2": 22.6, "exfoliation_energy_meV_per_atom": 87, "layer_band_gap_eV": 0.0, "layer_states_at_fermi_level_per_eV_per_atom": 0.31, "layer_work_function_eV": 5.05, "layer_magnetic_order": "ferromagnetic", "layer_net_moment_μB_per_formula_unit": 6.03, "layer_thickness_between_outermost_nuclei_Å": 3.42, "layer_strain_when_freed_percent": -2.1, "layer_spacing_in_the_crystal_Å": 5.77, "shortest_contact_between_layers_Å": 3.44}, "ground_state": {"method": "r²SCAN+rVV10", "program": "dft", "energy_above_hull_meV_per_atom": 44, "magnetic_order": "ferromagnetic"}, "notes_on_the_results": {"notes": ["The remaining notes are on the crystal's structure and ground state.", "The crystal's relaxation moved far from the starting structure."]}, "run_times": {"this_property": ["r²SCAN+rVV10 single point, 11 runs (12 atoms, spin-polarised): from 12 s (64 k-points, cell with vacuum) to 96 s (768 k-points) on 16 vCPUs (AMD EPYC), summing to 10 min.", "r²SCAN+rVV10 relaxation in a fixed cell, 4 runs (12 atoms, 64 k-points, spin-polarised, cell with vacuum): from 10 s (4 steps) to 22 s (5 steps) on 16 vCPUs (AMD EPYC), summing to 70 s.", "r²SCAN+rVV10 single point with band energies, 2 runs (12 atoms, 64 k-points, spin-polarised, cell with vacuum): 21 s (bands at 12 k-points) and 41 s (bands at 51 k-points) on 16 vCPUs (AMD EPYC).", "Together these used 3.2 vCPU-hours."]}}